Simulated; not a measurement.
{"formula": "BaNb2O6", "space_group": "C222_1", "property": "core-level shift in X-ray photoemission", "of": {"line": "O 1s", "reference": "IrO₂, in space group 136"}, "method": {"name": "r²SCAN without spin–orbit coupling, with a core electron taken out of one atom in a supercell of 108 atoms, and the valence electrons relaxed (ΔSCF). Our own script subtracts the reference crystal's result", "program": "VASP 6.6.1, with our DFT code and pydefect 0.10.1 for a charged supercell's images", "known_error": "In our tests on 16 lines of oxides with a gap, 11 shifts were 0.4 to 1.5 eV above the measured ones, by 1.1 on average, and the others, which were Ti's and those of the narrow-gap Bi₂O₂Se, were up to 0.8 below them."}, "notes": ["The hole leaves the supercell charged. The screening part includes a correction of +0.37 eV for its periodic images, with the electrons' permittivity of 4.7 to 5.1 that our DFT code gives in r²SCAN.", "Counted from the valence band's top, as the known error's measurements of such crystals are too, a shift tells as much of that top as of the atom's charge. Counted from the Fermi level, as most spectra are, the line would lie higher by up to that top's real distance from the conduction band. The top is r²SCAN's, whose error differs between kinds of state, so a small shift between two crystals with unlike tops may be the functional's.", "The sites of O are numbered as the structure lists them, and a value without a site is the mean over its atoms.", "A positive shift is a higher binding energy than the reference's. The initial-state part is from the level's depth in the ground state, and the screening part is positive where the hole is screened less well than in the reference. Satellites, vibrations and surfaces are left out.", "The level's depth is from the crystal's own cell, and the screening part from two runs of the supercell with the same settings, with the hole and without. There the hole's atom is a species of its own, and the others may have softer PAW files.", "The reference was calculated at its measured structure.", "The remaining notes are on the crystal's structure and ground state.", "A real form can lie above another if it is made at high pressure or temperature. DFT can also misrank two forms, as r²SCAN puts rutile above anatase, and hcp Co above bcc.", "In a wide-gap oxide of Ti, V, Nb, Ta, Mo or W, the gap in r²SCAN is typically 0 to 15% below the measured edge of absorption, by our tests."], "values": {"binding_energy_from_the_valence_band_top_eV": 527.59, "binding_energy_shift_eV": -2.41, "initial_state_part_eV": -3.6, "screening_part_eV": 1.19, "binding_energy_from_the_valence_band_top_by_site_eV": {"O1": 527.57, "O2": 527.6, "O3": 527.54, "O4": 527.43, "O5": 527.56, "O6": 527.87, "O7": 527.58}, "binding_energy_shift_by_site_eV": {"O1": -2.43, "O2": -2.4, "O3": -2.46, "O4": -2.57, "O5": -2.44, "O6": -2.13, "O7": -2.42}, "initial_state_part_by_site_eV": {"O1": -3.62, "O2": -3.61, "O3": -3.62, "O4": -3.69, "O5": -3.67, "O6": -3.36, "O7": -3.64}, "screening_part_by_site_eV": {"O1": 1.19, "O2": 1.21, "O3": 1.16, "O4": 1.12, "O5": 1.23, "O6": 1.23, "O7": 1.22}, "counted_from": "the valence band's top", "reference_counted_from": "the Fermi level"}, "structure": {"cell": {"a": 7.821, "b": 12.28, "c": 10.34}, "sites": [["Ba", "4b", 0, 0.0735, 0.25], ["Ba", "4b", 0, 0.6304, 0.25], ["Nb", "8c", 0.2284, 0.3617, 0.0722], ["Nb", "8c", 0.2318, 0.1431, 0.9228], ["O", "4a", 0.1979, 0, 0], ["O", "4a", 0.8089, 0, 0], ["O", "8c", -0.0003, 0.3799, 0.4649], ["O", "8c", -0.0021, 0.1589, 0.6146], ["O", "8c", 0.2197, 0.201, 0.3914], ["O", "8c", 0.2147, 0.4189, 0.25], ["O", "8c", 0.2191, 0.2035, 0.1078]], "relaxed_in": "r²SCAN", "starting_structure": "a measured one from the Crystallography Open Database"}, "ground_state": {"method": "r²SCAN", "program": "our DFT code", "energy_above_hull_meV_per_atom": 7, "magnetic_order": "none"}, "notes_on_the_results": {"notes": ["The remaining notes are on the crystal's structure and ground state.", "The crystal lies 7 meV per atom above another structure of this formula, a measured one (COD 1534920) in space group P2_1/c."]}, "run_times": {"this_property": ["Our DFT code, r²SCAN DFPT permittivity and Born charges with their ground state (36 atoms, 24 k-points, further k-points of its own for the field's response): 58 s on 16 vCPUs (AMD EPYC).", "pydefect, image-charge correction: 2 s on 4 vCPUs (Intel Xeon).", "Its runs, timed or not, include those on its reference."]}}